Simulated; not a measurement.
{"film": "TiAl", "face": "γ-TiAl(110)", "precursor": "Ti(CH3CH(CH3)O)4", "co_reactants": ["Al(N(CH3)2)3", "H2"], "about": "A calculated cycle of thermal atomic layer deposition (ALD), in growth on one face of the film itself, so it says nothing of nucleation on another material. Its values are calculated, and use a measurement only where they say so. The precursor and the process may never have been tried, and volatility wasn't calculated. * marks an adsorbed species, (g) a gas and (s) a solid. Formulas show which atoms are joined, and no multiple bonds.", "caveat": "In rev-vdW-DF2's tests of this slab with Cl, CO and an adatom, a finer k-mesh than the energies' moved an energy of adsorption by up to 0.02 eV (1.3%), a wider cell (where the site was the same) by 0.02 eV (1.4%), and more held layers by 0.09 eV (6.0%), where the percentages are of those energies' mean size. The film is taken to be this form of the crystal, though it may grow in another, or be amorphous. The clean slab has no moment in rev-vdW-DF2, but r²SCAN+rVV10 has a magnetic state that is 5 meV an atom lower, which isn't used.", "series": ["Thermal ALD on γ-TiAl(110) with Al(N(CH3)2)3 and then H2, in which the metal's precursor changes", "Thermal ALD on γ-TiAl(110) from Ti(CH3CH(CH3)O)4, in which the co-reactant changes", "Thermal ALD from Ti(CH3CH(CH3)O)4 and Al(N(CH3)2)3 and then H2, in which the film or its face changes"], "conditions": "Ti(CH3CH(CH3)O)4 at 10 Pa for 2 s, then Al(N(CH3)2)3 at 100 Pa for 10 s, then H2 at 100 Pa for 10 s, each followed by 5 s in vacuum. Single Al(N(CH3)2)3 units are in equilibrium with larger molecules, which are taken to land as such units with no barrier.", "method": {"slab": "The slab was cut from the crystal at rev-vdW-DF2's lattice (a = 2.808, c = 4.064 Å), and is 8.4 Å thick, with its lowest 57% of atoms held and Al outermost. Its indices are those of the usual four-atom cell, whose a is √2 times that one. In rev-vdW-DF2 it had the lowest surface energy, by only 1 to 3%, of 8 endings of 5 low-index faces that aren't polar, each in its smallest cell, at chemical potentials midway between those of the film's equilibria with its two neighbouring solids.", "dft": "Plane-wave PAW DFT in our DFT code. Each adsorbed fragment and each step was calculated alone on a slab about 11 to 14 Å wide. Learned potentials proposed poses and paths, and rev-vdW-DF2 gave the structures and the adsorbates' harmonic vibrations. r²SCAN+rVV10, optB88-vdW and RPBE are single points on those. optB88-vdW is close kin to rev-vdW-DF2, so their agreement shows little. RPBE has no dispersion, and can leave a molecule unbound on those structures, which acts as a false barrier to its landing, so its kinetics means little for bulky precursors. r²SCAN+rVV10 would make this slab a magnet, so for states with a moment it ran without spin, and rev-vdW-DF2's change with spin was added. ", "network": "The steps were listed by rule: the loss of each ligand, the scissions of small fragments, chosen transfers of H and of ligands, and the ways to volatile products. A step outside that list may be faster. A metal complex or silane that any of our cycles doses is taken only in the pose in which it lands, even where a step makes it on the face. Some have a form that is lower by 0.2 to about 2 eV, so such a step can be far too slow. A larger ligand breaks down only by the one or two routes that a rough search with the learned potential PET-MAD found easiest, and takes H in one order. That choice matters: for one Ru precursor, adding other cycles' carbon fragments cut the growth 7 to 600 times, and the precursor's own deposition thousands of times. The co-reactant by itself runs on all this cycle's steps, which depend on the precursor's ligands, so its own deposit, and whether growth counts as self-limited, can differ greatly between cycles on one face.", "rates": "Harmonic transition-state theory, on the adsorbates' own modes less a saddle's lowest, with those under 50 cm⁻¹ raised to that, and ideal gases with their full entropy. There's no tunnelling, and equivalent paths count once. Diffusion and a molecule's landing in its adsorbed state are assumed to have no barrier. An atom joins or leaves a solid, with no barrier, as a bare adatom. On a flat face a lone one usually lies well above the solid, so the last ligand may leave more easily at a real step or island. A metal atom can also do so with one of the face's O, as at a kink, and in a further run with one halogen. Either can give etching, which may or may not be real. Where DFT's layers of a compound film's own elements, or of Al or Zn, gather into islands, atoms also pass straight between those and the solids, which can speed etching as well as growth, though a step's values are a lone adatom's. Other atoms first have to leave theirs.", "simulation": "Our own mean-field rate equations, with 15 sites a nm² and nothing fitted to measurements, ran from the clean face for up to 100 cycles. Residues can go on building up for thousands, so even a growth that isn't marked as still changing may later fall, or stop. By-products never return, one with a metal, Si or B but no C or H leaves no faster than its vapour pressure in that functional allows (where it isn't also a reactant, and the calculated solids and 100 Pa of O2 can make it up; RPBE's is often many powers of ten above the others', and can give false etching), and the face keeps its structure. In a cycle, residues stay on top and block the face, and a solid that their chemical potentials favour is only noted. The precursor was also run by itself, on the steps that all its cycles on this face share, and once more with its metal's carbides, nitrides, oxides and phosphides free to grow and one atomic layer of the film within reach. Any carbon of its own can also become graphite, with no barrier, in a third such run, and in no other. In those three its own O, and its N except on a nitride, are crowded as its other fragments are. No other solid has a surface of its own, so the model can miss the growth of an oxide that ends a real window. The cycles ended sooner only where they repeated exactly, or were very slow to integrate. Any others are marked as still changing if their deposit varied by over 5% plus 0.005 atoms a nm² in the last 30, unless they swing. A swing's mean can depend on the time steps. The metal and each calculated compound of the film's two elements can grow, with no barrier to nucleation or to mixing, though a bare metal atom reaches a compound only through its pure solid, and one atomic layer of the earlier film can react in each cycle, or in the whole of a reactant's run by itself. Many windows rest on that depth. Bare foreign adatoms that are under 1e-20 a site name no solid, unless the face also holds islands of them, or bare carbon chains.", "crowding": "A fragment's binding weakens as in DFT's layers of it, or of one with the same two or more atoms other than H, and steeply beyond the densest, which a small cell can make too sharp for a large ligand. Any other, and NH3, is raised by the layer's spreading pressure times its van der Waals footprint, and if it's volatile by at most its binding. Any attraction in DFT's layers is left out, unless single atoms gather into islands. A gas with a calculated vapour pressure counts as volatile above 1e-4 Pa, a sharp switch that can itself start or stop the growth. Only this cycle's own layers lend their curves, so another cycle on this face may crowd the same fragment differently. A molecule that may lie on top of the layer takes almost no room, so one that evaporates slowly can pile up past a layer. A metal complex's saddle is raised as its reactants are, and any other by the mean of its two sides. There are no hydrogen bonds between unlike species, so NH3 and H2O are hindered too much. In 5678 of our rev-vdW-DF2 calculations of a fragment or a saddle in a layer of another, made after this rule was chosen, the mean rise was 0.52 eV, and 0.80 eV by this rule, whose mean error was 0.50 eV (77% of the rises' mean size). 40% of those layers were of O, CO, Cl or F, and 75% on pure metals. A full layer can jam, since a step's products need their whole size in it, which can give a false lack of growth. Growth can be very sensitive to those sizes: making one residue 7% smaller cut one cycle's a hundredfold, and giving fragments that differ only in H their own sizes, in place of one, moved some onsets by over 200 K, in several functionals alike. The model also assumes that H crowds only H, that bare metal atoms crowd only each other, that a co-reactant's own O, N, halogen, Si, B, Al or Zn species crowd only each other (but for O beside a halide or oxide precursor), and that all the rest crowd each other. In DFT's layers those groups do crowd each other. The assumption stands in for a real layer's defects and for reactions on top of it, so the groups' amounts can add up to more than a real face holds. One further run has a single group. Where a layer was calculated in two cells, and its lone fragment binds more strongly in the wider one than in the narrower, that gain is left out, as is any smaller repulsion."}, "checks_against_measurements": ["This model missed our pass mark against published processes (70% of each outcome right, and temperatures within 50 K, better than guessing their median and 75% in order). So did an earlier version, whose cases guided its changes. It ran at its own doses, on flat faces, and is fitted to no case, but wasn't built blind to any. Growth counted, self-limited or not, at any temperature that the paper tried, unless one foreign solid stayed favoured. The figures are rev-vdW-DF2's. Its new cases are too few for a pass. Of 6 processes that grew the metal, it grew it in 3, but all of those are just old cases with one more dose. In 6 that grew an oxide or a nitride, it grew no metal, but nothing else either. For 7 precursors, its temperatures of decomposition were a mean 219 K from the published ones (42% of the absolute temperature; +162 K with its sign), or 120 K (23%; +40 K) if their carbon can become graphite, against 85 K for guessing their median. Many of the published ones are only upper bounds, and one is disputed. On the old cases, which are no test of the changes, it grew the metal in 19 of the 24 that did (RPBE in 4, and rev-vdW-DF2 in 2 if every adsorbate crowds every other), and wrongly in 3 of the 11 that didn't. It was off by 78 K (16%; +58 K) in 18 lowest reported temperatures of growth, against 47 K for guessing, and by 267 K (50%; +255 K) in 8 of decomposition, or 126 K (24%; +37 K) with graphite, against 86 K. Temperatures outside 50 to 650 °C count as those ends, and without graphite 9 of the 15 precursors didn't decompose below 650 °C. Most of the processes that grew the metal burn the ligands of Ru, Rh or Ir, and none confirms the model's growth from a chloride, or of a silicide or an aluminide.", "Against the tabulated enthalpies of 26 whole reactions of 12 precursors (halides, carbonyls and RuO₄), for each molecule of precursor, the mean absolute error was 1.57 eV (47% of the mean size) in rev-vdW-DF2, 1.59 (47%) in r²SCAN+rVV10, 1.94 (57%) in optB88-vdW and 1.76 (52%) in RPBE. Every one was too far uphill in every method, so the methods' spread doesn't show this error. VASP repeated three of them in all but RPBE, and was a further 0.05 to 0.36 eV uphill (2% to 13% of the error). In rev-vdW-DF2, 93 differences between them of over 0.3 eV (5.1 on average) were 15% off, and 95% had the right sign. So rev-vdW-DF2 missed our pass mark (0.5 eV and 15%). For 3 that burn two precursors' ligands, the mean absolute error was 5.53 eV (8.9% of the mean size) in rev-vdW-DF2, 4.46 (7.1%) in r²SCAN+rVV10, 5.67 (9.1%) in optB88-vdW and 4.88 (7.8%) in RPBE. So rev-vdW-DF2 missed our pass mark (the same).", "Against 15 barriers of small molecules on Ru, Rh, Ir and NiAl, derived from measurements (three are those of functionals that match molecular beams, one of them RPBE), the mean absolute error was 0.41 eV (46% of the mean size) in rev-vdW-DF2, 0.50 (55%) in r²SCAN+rVV10, 0.35 (39%) in optB88-vdW and 0.16 (18%) in RPBE. On average rev-vdW-DF2 put the 7 from the gas 0.56 eV (77%) too low, the 5 splittings on the surface 0.29 eV (31%) too low and the 3 recombinations 0.28 eV (22%) too high. In rev-vdW-DF2, 29 differences between them of over 0.2 eV (0.87 on average) were 58% off, and 86% had the right sign. So rev-vdW-DF2 missed our pass mark (0.2 eV and 25%, with differences under 50% off and 85% right in sign). RPBE met it. Trends between faces are barely tested. No measured case had a halogen, a precursor or a large ligand, or was on Mo or a silicide.", "Against 9 binding energies of H, O and small molecules on Ru, Rh and Ir, derived from measurements, the mean absolute error was 0.33 eV (29% of the mean size) in rev-vdW-DF2, 0.49 (43%) in r²SCAN+rVV10, 0.33 (29%) in optB88-vdW and 0.29 (25%) in RPBE. In rev-vdW-DF2, all of them were too strong. RPBE's error is mostly that of NH₃ and two alkanes, which it binds too weakly or not at all. In rev-vdW-DF2, 7 differences between them of over 0.2 eV (0.61 on average) were 25% off, and 100% had the right sign. So rev-vdW-DF2 missed our pass mark (0.2 eV and 25%, with differences under 50% off and 85% right in sign). Trends between faces are barely tested. No measured case had a halogen, a precursor or a large ligand, or was on Mo or a compound."], "this_network": {"fragments": 87, "steps": {"with a saddle": 138, "with no saddle on their lowest proposed path": 3, "dropped, since a fragment of theirs falls apart by itself": 1}, "layers": 20}, "how_steps_are_given": "Each functional's list is the reaction energy and the barrier (electronic, in eV), and log10 of the rate constant per second at 200, 300 and 400 °C. All are for the bare face, and count from reactants that lie apart, so crowding changes them. A rate is the constant times each reactant's coverage, and a landing's is for one site at its dose's pressure. The bonds and the prefactor are rev-vdW-DF2's, and the prefactor goes with the electronic barrier at 300 °C. The lists of fastest steps rank only scissions, chosen transfers and desorption, and not additions or most other reverse steps, which may be faster.", "cycle": {"simulation": "rev-vdW-DF2's at 625 °C", "outcome": "self-limited growth, with solid TiC favoured", "its mean cycle's balance for each Ti atom, to two figures, without traces but with side reactions, which an endless supply of gas can make huge": "Ti(CH3CH(CH3)O)4(g) + 330 Al(N(CH3)2)3(g) → 0.02 Al3Ti(s) + 0.23 TiAl2(s) + 0.74 TiAl(s) + 330 AlH(N(CH3)2)2(g) + 0.26 CH3C(CH3)O(g) + 2.7 CH3CHCH2(g) + 0.37 HN(CH3)2(g) + 330 CH3NCH2(g) + 3.5 C2H2(g) + 4.2 HCN(g) + 3.8 CO(g) + 16 H2(g) + N2(g) + 0.69 CH3(g)", "route": "One closed route along that cycle's net flows, for one unit of TiAl. Others run beside it, so its net reaction needn't be the balance. On balance this route takes up no H2.", "net": {"reaction": "Ti(CH3CH(CH3)O)4(g) + Al(N(CH3)2)3(g) → TiAl(s) + 11/3 CH3CHCH2(g) + 3 HCN(g) + 4 CO(g) + 21/2 H2(g)", "electronic energy, and free energy at 200, 300 and 400 °C with each gas at 1 bar, in eV": {"rev-vdW-DF2": [20.98, 4.98, 2.25, -0.48], "r²SCAN+rVV10": [22.94, 6.94, 4.21, 1.48], "optB88-vdW": [20.83, 4.82, 2.1, -0.63], "RPBE": [17.59, 1.59, -1.13, -3.86]}, "agreement": "The functionals disagree on the sign at 300 °C, where they differ by up to 5.34 eV, or 220% of its mean size.", "by_other_methods": {"about": "Enthalpy at 298 K, partly from measurement. The gases and the solid's free atoms are in each method, in Gaussians, with rev-vdW-DF2's vibrations. The atoms condense by their elements' measured enthalpies of sublimation (CRC Handbook, 2000), and a compound forms from its elements in rev-vdW-DF2. It has no spin–orbit coupling, whose lowering of a heavy atom would put deposition further downhill. No rate or simulation uses it. Against the tabulated enthalpies of 12 reductions of gaseous halides and oxides by H₂, the mean absolute error was 0.46 eV (20% of the mean size) in ωB97M-V, 0.55 (23%) in ωB97M(2) and 0.35 (15%) in CCSD(T). So ωB97M-V missed our pass mark (0.5 eV and 15%). On the 26 reactions by which the slabs' methods were checked, the mean absolute error was 0.72 eV (21% of the mean size) in ωB97M-V, 0.85 (25%) in ωB97M(2) and 0.32 (9.4%) in CCSD(T). On the 3 that burn ligands, the mean absolute error was 1.68 eV (2.7% of the mean size) in ωB97M-V, 1.68 (2.7%) in ωB97M(2) and 0.32 (2.1%) in CCSD(T) (on the 1 that gave a value). No scored case had Rh or Ir.", "enthalpy_at_25_°C_eV": {"ωB97M-V": 16.91, "ωB97M(2)": 16.92}}}, "doses": [{"dose": "Ti(CH3CH(CH3)O)4", "sum": "Ti(CH3CH(CH3)O)4(g) + Al* → TiAl(s) + 11/3 CH3CHCH2(g) + 3 H2(g) + C* + 4 O*", "steps": [{"step": "Ti(CH3CH(CH3)O)4(g) → Ti(CH3CH(CH3)O)4*", "rev-vdW-DF2": [-3.28, 0.0, 3.7, 3.6, 3.6], "r²SCAN+rVV10": [-3.61, 0.0, 3.7, 3.6, 3.6], "optB88-vdW": [-3.56, 0.0, 3.7, 3.6, 3.6], "RPBE": [-0.54, 0.0, -1.7, -2.5, -3.0]}, {"step": "Ti(CH3CH(CH3)O)4* → Ti(CH3CH(CH3)O)3* + CH3CH(CH3)O*", "rev-vdW-DF2": [0.2, 0.83, 5.1, 6.6, 7.7], "r²SCAN+rVV10": [0.29, 0.96, 3.6, 5.4, 6.7], "optB88-vdW": [0.29, 0.85, 4.8, 6.4, 7.5], "RPBE": [-0.41, 0.67, 6.7, 8.0, 8.8], "bonds_at_the_saddle": "Ti–O 3.05 Å", "log10_prefactor": 13.9}, {"step": "Ti(CH3CH(CH3)O)3* → Ti(CH3CH(CH3)O)2* + CH3CH(CH3)O*", "rev-vdW-DF2": [0.49, 0.93, 2.3, 4.0, 5.2], "r²SCAN+rVV10": [0.53, 1.05, 1.0, 3.0, 4.3], "optB88-vdW": [0.5, 0.9, 2.7, 4.3, 5.5], "RPBE": [0.47, 0.94, 2.3, 4.0, 5.2], "bonds_at_the_saddle": "Ti–O 3.06 Å", "log10_prefactor": 12.2}, {"step": "Ti(CH3CH(CH3)O)2* → Ti(CH3CH(CH3)O)* + CH3CH(CH3)O*", "rev-vdW-DF2": [0.79, 1.28, -0.3, 2.1, 3.7], "r²SCAN+rVV10": [0.9, 1.44, -2.1, 0.6, 2.5], "optB88-vdW": [0.8, 1.29, -0.5, 1.9, 3.6], "RPBE": [0.8, 1.17, 0.8, 3.0, 4.5], "bonds_at_the_saddle": "Ti–O 2.85 Å", "log10_prefactor": 13.3}, {"step": "Ti(CH3CH(CH3)O)* → Ti* + CH3CH(CH3)O*", "rev-vdW-DF2": [0.64, 1.06, 1.7, 3.6, 5.0], "r²SCAN+rVV10": [0.74, 1.18, 0.3, 2.5, 4.0], "optB88-vdW": [0.63, 1.05, 1.7, 3.7, 5.0], "RPBE": [0.74, 1.11, 1.1, 3.1, 4.6], "bonds_at_the_saddle": "Ti–O 2.78 Å", "log10_prefactor": 12.9}, {"step": "CH3CH(CH3)O* → CH3CHCH3* + O*", "times": "4", "rev-vdW-DF2": [-0.85, 0.93, 4.7, 6.3, 7.4], "r²SCAN+rVV10": [-0.81, 1.02, 3.7, 5.5, 6.7], "optB88-vdW": [-0.95, 0.88, 5.3, 6.8, 7.8], "RPBE": [-0.71, 1.09, 3.0, 4.9, 6.2], "bonds_at_the_saddle": "C–O 2.13 Å", "log10_prefactor": 14.5}, {"step": "CH3CHCH3* → CH3CHCH2* + H*", "times": "11/3", "rev-vdW-DF2": [0.02, 0.96, 3.9, 5.5, 6.5], "r²SCAN+rVV10": [-0.02, 0.97, 3.8, 5.4, 6.5], "optB88-vdW": [0.05, 1.01, 3.3, 5.0, 6.1], "RPBE": [0.1, 1.13, 2.1, 4.0, 5.3], "bonds_at_the_saddle": "C–H 1.47 Å", "log10_prefactor": 13.9}, {"step": "CH3CHCH3* → CH3CCH3* + H*", "times": "1/3", "rev-vdW-DF2": [0.12, 1.13, 2.8, 4.6, 5.9], "r²SCAN+rVV10": [0.14, 1.18, 2.4, 4.2, 5.6], "optB88-vdW": [0.13, 1.18, 2.3, 4.2, 5.5], "RPBE": [0.41, 1.44, -0.5, 1.9, 3.6], "bonds_at_the_saddle": "C–H 1.74 Å", "log10_prefactor": 14.6}, {"step": "CH3CHCH2* → CH3CHCH2(g)", "times": "11/3", "rev-vdW-DF2": [0.41, 0.41, 12.0, 12.6, 12.9], "r²SCAN+rVV10": [0.45, 0.45, 11.6, 12.2, 12.6], "optB88-vdW": [0.45, 0.45, 11.6, 12.2, 12.6], "RPBE": [-0.08, 0.0, 13.0, 13.1, 13.1], "log10_prefactor": 16.2}, {"step": "CH3CCH3* → CH3CCH2* + H*", "times": "1/3", "rev-vdW-DF2": [-0.57, 0.89, 5.5, 6.9, 7.8], "r²SCAN+rVV10": [-0.66, 0.88, 5.6, 7.0, 7.9], "optB88-vdW": [-0.44, 1.05, 3.8, 5.4, 6.6], "RPBE": [-0.11, 1.29, 1.2, 3.3, 4.8], "bonds_at_the_saddle": "C–H 1.55 Å", "log10_prefactor": 14.7}, {"step": "CH3CCH2* → CH3CCH* + H*", "times": "1/3", "rev-vdW-DF2": [-0.74, 0.29, 11.4, 11.7, 12.0], "r²SCAN+rVV10": [-0.82, 0.31, 11.1, 11.5, 11.8], "optB88-vdW": [-0.75, 0.31, 11.2, 11.6, 11.9], "RPBE": [-0.68, 0.34, 10.9, 11.3, 11.6], "bonds_at_the_saddle": "C–H 1.60 Å", "log10_prefactor": 14.3}, {"step": "CH3CCH* → CH3CC* + H*", "times": "1/3", "rev-vdW-DF2": [-0.33, 0.5, 9.1, 9.8, 10.3], "r²SCAN+rVV10": [-0.36, 0.56, 8.5, 9.4, 10.0], "optB88-vdW": [-0.33, 0.54, 8.8, 9.5, 10.1], "RPBE": [-0.24, 0.55, 8.6, 9.4, 10.0], "bonds_at_the_saddle": "C–H 1.58 Å", "log10_prefactor": 14.3}, {"step": "CH3CC* → CH3C* + C*", "times": "1/3", "rev-vdW-DF2": [0.1, 1.2, 0.8, 2.9, 4.5], "r²SCAN+rVV10": [0.01, 1.28, -0.1, 2.2, 3.8], "optB88-vdW": [0.05, 1.16, 1.1, 3.2, 4.7], "RPBE": [0.2, 1.3, -0.3, 2.1, 3.7], "bonds_at_the_saddle": "C–C 2.10 Å", "log10_prefactor": 13.5}, {"step": "CH3C* → CH2C* + H*", "times": "1/3", "rev-vdW-DF2": [0.0, 0.86, 4.3, 5.6, 6.6], "r²SCAN+rVV10": [0.02, 0.91, 3.7, 5.2, 6.2], "optB88-vdW": [0.0, 0.93, 3.6, 5.0, 6.1], "RPBE": [0.12, 1.01, 2.7, 4.3, 5.5], "bonds_at_the_saddle": "C–H 1.51 Å", "log10_prefactor": 13.2}, {"step": "CH2C* → CHC* + H*", "times": "1/3", "rev-vdW-DF2": [-0.52, 0.55, 7.4, 8.3, 8.9], "r²SCAN+rVV10": [-0.59, 0.53, 7.7, 8.5, 9.0], "optB88-vdW": [-0.48, 0.64, 6.5, 7.5, 8.2], "RPBE": [-0.3, 0.71, 5.7, 6.9, 7.7], "bonds_at_the_saddle": "C–H 1.27 Å", "log10_prefactor": 13.1}, {"step": "CHC* → CH* + C*", "times": "1/3", "rev-vdW-DF2": [-0.14, 0.9, 4.2, 5.8, 6.9], "r²SCAN+rVV10": [-0.23, 0.98, 3.3, 5.0, 6.3], "optB88-vdW": [-0.2, 0.86, 4.6, 6.1, 7.2], "RPBE": [-0.04, 0.95, 3.6, 5.3, 6.5], "bonds_at_the_saddle": "C–C 2.08 Å", "log10_prefactor": 13.7}, {"step": "CH* → C* + H*", "times": "1/3", "rev-vdW-DF2": [-0.02, 1.17, 1.8, 3.8, 5.1], "r²SCAN+rVV10": [-0.05, 1.23, 1.2, 3.2, 4.7], "optB88-vdW": [-0.04, 1.19, 1.6, 3.6, 5.0], "RPBE": [0.1, 1.26, 0.8, 3.0, 4.5], "bonds_at_the_saddle": "C–H 1.67 Å", "log10_prefactor": 14.0}, {"step": "2 H* → H2*", "times": "3", "rev-vdW-DF2": [1.09, 1.64, -3.6, -0.4, 1.8], "r²SCAN+rVV10": [1.23, 1.78, -5.1, -1.7, 0.7], "optB88-vdW": [1.04, 1.61, -3.3, -0.1, 2.0], "RPBE": [0.81, 1.47, -1.8, 1.0, 3.1], "bonds_at_the_saddle": "H–H 0.78 Å", "log10_prefactor": 14.0}, {"step": "H2* → H2(g)", "times": "3", "rev-vdW-DF2": [0.05, 0.05, 11.7, 11.6, 11.5], "r²SCAN+rVV10": [0.04, 0.04, 11.8, 11.7, 11.6], "optB88-vdW": [0.06, 0.06, 11.6, 11.5, 11.5], "RPBE": [0.0, 0.0, 12.2, 12.0, 11.9], "log10_prefactor": 12.0}, {"step": "Ti* → Ti(s)", "reaction_energy_eV": {"rev-vdW-DF2": -0.58, "r²SCAN+rVV10": -0.61, "optB88-vdW": -0.57, "RPBE": -0.46}}, {"step": "Ti(s) + Al* → TiAl(s)", "reaction_energy_eV": {"rev-vdW-DF2": -1.06, "r²SCAN+rVV10": -1.22, "optB88-vdW": -1.03, "RPBE": -1.1}}]}, {"dose": "Al(N(CH3)2)3", "sum": "Al(N(CH3)2)3(g) + C* + 4 O* → Al* + 3 HCN(g) + 4 CO(g) + 15/2 H2(g)", "steps": [{"step": "Al(N(CH3)2)3(g) → Al(N(CH3)2)3*", "rev-vdW-DF2": [-2.71, 0.0, 1.7, 3.3, 4.4], "r²SCAN+rVV10": [-2.9, 0.0, 0.6, 2.4, 3.6], "optB88-vdW": [-2.75, 0.0, 1.0, 2.7, 3.9], "RPBE": [-1.03, 0.0, 4.8, 4.8, 4.7]}, {"step": "Al(N(CH3)2)3* → Al(N(CH3)2)2* + N(CH3)2*", "rev-vdW-DF2": [-0.35, 0.6, 6.1, 7.2, 8.0], "r²SCAN+rVV10": [-0.31, 0.66, 5.4, 6.6, 7.5], "optB88-vdW": [-0.3, 0.62, 5.8, 6.9, 7.8], "RPBE": [-0.44, 0.61, 5.9, 7.1, 7.9], "bonds_at_the_saddle": "Al–N 2.90 Å", "log10_prefactor": 12.4}, {"step": "Al(N(CH3)2)2* → Al(N(CH3)2)* + N(CH3)2*", "rev-vdW-DF2": [0.62, 1.17, 2.4, 4.5, 6.0], "r²SCAN+rVV10": [0.71, 1.26, 1.4, 3.7, 5.3], "optB88-vdW": [0.65, 1.15, 2.6, 4.7, 6.2], "RPBE": [0.68, 0.98, 4.4, 6.2, 7.5], "bonds_at_the_saddle": "Al–N 3.39 Å", "log10_prefactor": 14.8}, {"step": "Al(N(CH3)2)* → Al* + N(CH3)2*", "rev-vdW-DF2": [0.44, 1.0, 3.6, 5.4, 6.7], "r²SCAN+rVV10": [0.55, 1.17, 1.8, 3.9, 5.4], "optB88-vdW": [0.43, 0.98, 3.8, 5.6, 6.9], "RPBE": [0.53, 0.96, 4.0, 5.7, 7.0], "bonds_at_the_saddle": "Al–N 3.49 Å", "log10_prefactor": 14.2}, {"step": "N(CH3)2* → CH3NCH2* + H*", "times": "3", "rev-vdW-DF2": [0.08, 1.21, 1.8, 3.8, 5.2], "r²SCAN+rVV10": [0.04, 1.27, 1.1, 3.2, 4.7], "optB88-vdW": [0.16, 1.28, 1.1, 3.2, 4.6], "RPBE": [0.51, 1.42, -0.4, 1.9, 3.6], "bonds_at_the_saddle": "C–H 1.54 Å", "log10_prefactor": 14.4}, {"step": "CH3NCH2* → CH3NCH* + H*", "times": "3", "rev-vdW-DF2": [-0.46, 0.38, 10.7, 11.2, 11.5], "r²SCAN+rVV10": [-0.45, 0.41, 10.3, 10.8, 11.2], "optB88-vdW": [-0.46, 0.39, 10.6, 11.1, 11.4], "RPBE": [-0.34, 0.42, 10.2, 10.7, 11.2], "bonds_at_the_saddle": "C–H 1.67 Å", "log10_prefactor": 14.5}, {"step": "CH3NCH* → CH3NC* + H*", "times": "3", "rev-vdW-DF2": [-0.4, 0.25, 11.7, 12.0, 12.2], "r²SCAN+rVV10": [-0.46, 0.25, 11.7, 12.0, 12.2], "optB88-vdW": [-0.41, 0.26, 11.5, 11.9, 12.1], "RPBE": [-0.39, 0.25, 11.7, 12.0, 12.2], "bonds_at_the_saddle": "C–H 1.59 Å", "log10_prefactor": 14.2}, {"step": "CH3NC* → CH3N* + C*", "times": "3", "rev-vdW-DF2": [-0.69, 0.81, 4.7, 6.2, 7.2], "r²SCAN+rVV10": [-0.83, 0.82, 4.6, 6.1, 7.1], "optB88-vdW": [-0.76, 0.74, 5.5, 6.8, 7.7], "RPBE": [-0.5, 0.9, 3.8, 5.4, 6.5], "bonds_at_the_saddle": "C–N 1.98 Å", "log10_prefactor": 13.3}, {"step": "CH3N* → CH2N* + H*", "times": "3", "rev-vdW-DF2": [-0.18, 0.97, 2.7, 4.3, 5.5], "r²SCAN+rVV10": [-0.17, 1.04, 2.0, 3.7, 4.9], "optB88-vdW": [-0.2, 0.97, 2.7, 4.3, 5.5], "RPBE": [-0.07, 1.03, 2.1, 3.8, 5.0], "bonds_at_the_saddle": "C–H 1.57 Å", "log10_prefactor": 12.8}, {"step": "CH2N* → HCN* + H*", "times": "3", "rev-vdW-DF2": [-0.19, 0.61, 7.8, 8.7, 9.3], "r²SCAN+rVV10": [-0.18, 0.65, 7.3, 8.3, 9.0], "optB88-vdW": [-0.16, 0.66, 7.2, 8.2, 9.0], "RPBE": [-0.01, 0.76, 6.1, 7.3, 8.2], "bonds_at_the_saddle": "C–H 1.53 Å", "log10_prefactor": 14.0}, {"step": "HCN* → HCN(g)", "times": "3", "rev-vdW-DF2": [2.53, 2.53, -9.5, -4.9, -1.6], "r²SCAN+rVV10": [2.63, 2.63, -10.5, -5.7, -2.4], "optB88-vdW": [2.53, 2.53, -9.4, -4.8, -1.6], "RPBE": [1.65, 1.65, -0.1, 2.9, 5.0], "log10_prefactor": 17.4}, {"step": "C* + O* → CO*", "times": "4", "rev-vdW-DF2": [1.97, 2.33, -11.5, -7.2, -4.2], "r²SCAN+rVV10": [2.12, 2.5, -13.4, -8.7, -5.5], "optB88-vdW": [2.11, 2.4, -12.2, -7.8, -4.7], "RPBE": [1.67, 2.18, -9.9, -5.9, -3.1], "bonds_at_the_saddle": "C–O 1.74 Å", "log10_prefactor": 13.3}, {"step": "CO* → CO(g)", "times": "4", "rev-vdW-DF2": [1.6, 1.6, -0.1, 2.8, 4.8], "r²SCAN+rVV10": [1.69, 1.69, -1.1, 2.0, 4.1], "optB88-vdW": [1.58, 1.58, 0.2, 3.0, 5.0], "RPBE": [0.9, 0.9, 7.4, 9.0, 10.1], "log10_prefactor": 16.9}, {"step": "2 H* → H2*", "times": "15/2", "values": "as above"}, {"step": "H2* → H2(g)", "times": "15/2", "values": "as above"}]}]}, "competing_reactions": {"fastest_steps_of_each_reactant_and_ligand": {"Ti(CH3CH(CH3)O)4*": [{"step": "Ti(CH3CH(CH3)O)4* → Ti(CH3CH(CH3)O)3* + CH3CH(CH3)O*", "values": "as above"}, {"step": "Ti(CH3CH(CH3)O)4* → Ti(CH3CH(CH3)O)3(CH3C(CH3)O)* + H*", "rev-vdW-DF2": [0.24, 1.63, -1.4, 1.3, 3.2], "r²SCAN+rVV10": [0.29, 1.73, -2.5, 0.3, 2.4], "optB88-vdW": [0.25, 1.7, -2.1, 0.7, 2.6], "RPBE": [0.48, 1.73, -2.5, 0.4, 2.4], "bonds_at_the_saddle": "C–H 1.92 Å", "log10_prefactor": 15.6}, {"step": "Ti(CH3CH(CH3)O)4* + H* → Ti(CH3CH(CH3)O)3* + CH3CH(CH3)OH*", "rev-vdW-DF2": [1.42, 2.12, -7.1, -3.2, -0.5], "r²SCAN+rVV10": [1.54, 2.29, -8.9, -4.7, -1.7], "optB88-vdW": [1.58, 2.23, -8.3, -4.2, -1.3], "RPBE": [0.47, 1.72, -2.8, 0.3, 2.5], "bonds_at_the_saddle": "Ti–O 3.66 Å, O–H 1.29 Å", "log10_prefactor": 15.4}, {"step": "Ti(CH3CH(CH3)O)4* → Ti(CH3CH(CH3)O)4(g)", "rev-vdW-DF2": [3.28, 3.28, -10.9, -5.0, -0.8], "r²SCAN+rVV10": [3.61, 3.61, -14.4, -7.8, -3.2], "optB88-vdW": [3.56, 3.56, -13.9, -7.4, -2.9], "RPBE": [0.54, 0.54, 13.0, 13.1, 13.1], "log10_prefactor": 23.9}], "Al(N(CH3)2)3*": [{"step": "Al(N(CH3)2)3* → Al(N(CH3)2)2* + N(CH3)2*", "values": "as above"}, {"step": "Al(N(CH3)2)3* → Al(N(CH3)2)3(g)", "rev-vdW-DF2": [2.71, 2.71, -8.3, -3.5, -0.1], "r²SCAN+rVV10": [2.9, 2.9, -10.4, -5.2, -1.6], "optB88-vdW": [2.75, 2.75, -8.8, -3.9, -0.4], "RPBE": [1.03, 1.03, 9.5, 11.3, 12.5], "log10_prefactor": 20.3}], "H2*": [{"step": "H2* → H2(g)", "values": "as above"}, {"step": "H2* → 2 H*", "rev-vdW-DF2": [-1.09, 0.55, 4.8, 5.8, 6.5], "r²SCAN+rVV10": [-1.23, 0.55, 4.8, 5.8, 6.5], "optB88-vdW": [-1.04, 0.57, 4.6, 5.6, 6.3], "RPBE": [-0.81, 0.66, 3.6, 4.8, 5.6], "bonds_at_the_saddle": "H–H 0.78 Å", "log10_prefactor": 10.6}], "CH3CH(CH3)O*": [{"step": "CH3CH(CH3)O* → CH3CHCH3* + O*", "values": "as above"}, {"step": "CH3CH(CH3)O* → CH3C(CH3)O* + H*", "rev-vdW-DF2": [0.1, 1.57, -2.9, -0.2, 1.6], "r²SCAN+rVV10": [0.16, 1.66, -3.9, -1.1, 0.9], "optB88-vdW": [0.09, 1.63, -3.6, -0.8, 1.1], "RPBE": [0.62, 1.98, -7.3, -3.9, -1.5], "bonds_at_the_saddle": "C–H 1.59 Å", "log10_prefactor": 13.6}], "N(CH3)2*": [{"step": "N(CH3)2* → CH3NCH2* + H*", "values": "as above"}, {"step": "N(CH3)2* → CH3N* + CH3*", "rev-vdW-DF2": [-0.42, 1.88, -5.5, -2.1, 0.2], "r²SCAN+rVV10": [-0.47, 1.97, -6.5, -3.0, -0.5], "optB88-vdW": [-0.47, 1.84, -5.1, -1.8, 0.5], "RPBE": [-0.35, 1.95, -6.3, -2.8, -0.4], "bonds_at_the_saddle": "C–N 2.12 Å", "log10_prefactor": 14.4}]}, "the_precursor_alone": {"about": "One dose and purge of the precursor on the clean face at 400 °C, in rev-vdW-DF2's simulation.", "gases_given_off_less_taken_up_per_nm2": {"H2(g)": 10, "CH3CHCH2(g)": 9.7, "Ti(CH3CH(CH3)O)4(g)": -2.9, "CH3CH2CH3(g)": 0.26}, "left_on_each_nm2": {"O*": 12, "C*": 4.6, "Ti*": 0.22}, "one_of_its_routes": "1/2 TiAl(s) + Ti(CH3CH(CH3)O)4(g) → 1/2 Ti3Al(s) + 4 CH3CHCH2(g) + 2 H2(g) + 4 O*", "steps": [{"step": "Ti(CH3CH(CH3)O)4(g) → Ti(CH3CH(CH3)O)4*", "values": "as above"}, {"step": "Ti(CH3CH(CH3)O)4* → Ti(CH3CH(CH3)O)3* + CH3CH(CH3)O*", "values": "as above"}, {"step": "Ti(CH3CH(CH3)O)3* → Ti(CH3CH(CH3)O)2* + CH3CH(CH3)O*", "values": "as above"}, {"step": "Ti(CH3CH(CH3)O)2* → Ti(CH3CH(CH3)O)* + CH3CH(CH3)O*", "values": "as above"}, {"step": "Ti(CH3CH(CH3)O)* → Ti* + CH3CH(CH3)O*", "values": "as above"}, {"step": "CH3CH(CH3)O* → CH3CHCH3* + O*", "times": "4", "values": "as above"}, {"step": "CH3CHCH3* → CH3CHCH2* + H*", "times": "4", "values": "as above"}, {"step": "CH3CHCH2* → CH3CHCH2(g)", "times": "4", "values": "as above"}, {"step": "2 H* → H2*", "times": "2", "values": "as above"}, {"step": "H2* → H2(g)", "times": "2", "values": "as above"}, {"step": "Ti* → Ti(s)", "values": "as above"}, {"step": "3/2 TiAl(s) → 1/2 Ti3Al(s) + Al*", "times": "1/3", "reaction_energy_eV": {"rev-vdW-DF2": 0.91, "r²SCAN+rVV10": 1.05, "optB88-vdW": 0.88, "RPBE": 0.95}}, {"step": "3 Ti(s) + Al* → Ti3Al(s)", "times": "1/3", "reaction_energy_eV": {"rev-vdW-DF2": -1.37, "r²SCAN+rVV10": -1.55, "optB88-vdW": -1.34, "RPBE": -1.4}}]}, "by_thermodynamics": {"about": "Each reactant's most favourable overall reaction by itself or with the film, whatever its rate, among the calculated solids and this network's gases, by rev-vdW-DF2's free energy at 300 °C.", "Ti(CH3CH(CH3)O)4": {"reaction": "58 TiAl(s) + Ti(CH3CH(CH3)O)4(g) → 29 TiAl2(s) + 14 TiH2(s) + 12 TiC(s) + 4 TiO(s)", "electronic energy, and free energy at 200, 300 and 400 °C with each gas at 1 bar, in eV": {"rev-vdW-DF2": [-39.35, -37.63, -36.77, -35.95], "r²SCAN+rVV10": [-41.89, -40.17, -39.31, -38.49], "optB88-vdW": [-39.82, -38.1, -37.23, -36.41], "RPBE": [-27.07, -25.35, -24.49, -23.67]}, "agreement": "The functionals agree on the sign at 300 °C, where they differ by up to 14.82 eV, or 43% of its mean size."}, "Al(N(CH3)2)3": {"reaction": "86 TiAl(s) + [Al(N(CH3)2)3]2(g) → 44 TiAl2(s) + 6 Ti2N(s) + 18 TiH2(s) + 12 TiC(s)", "electronic energy, and free energy at 200, 300 and 400 °C with each gas at 1 bar, in eV": {"rev-vdW-DF2": [-54.39, -52.74, -51.76, -50.84], "r²SCAN+rVV10": [-57.4, -55.75, -54.76, -53.85], "optB88-vdW": [-54.2, -52.55, -51.57, -50.66], "RPBE": [-40.9, -39.25, -38.27, -37.35]}, "agreement": "The functionals agree on the sign at 300 °C, where they differ by up to 16.49 eV, or 34% of its mean size."}, "H2": {"reaction": "2 TiAl(s) + H2(g) → TiAl2(s) + TiH2(s)", "electronic energy, and free energy at 200, 300 and 400 °C with each gas at 1 bar, in eV": {"rev-vdW-DF2": [-1.23, -0.45, -0.31, -0.16], "r²SCAN+rVV10": [-1.34, -0.57, -0.42, -0.27], "optB88-vdW": [-1.23, -0.45, -0.31, -0.16], "RPBE": [-0.86, -0.08, 0.07, 0.22]}, "agreement": "The functionals disagree on the sign at 300 °C, where they differ by up to 0.49 eV, or 177% of its mean size."}}, "decomposition_in_the_gas": {"method": "Single points in Gaussian bases in our DFT code, on PBE0-D3(BJ) structures, for the single steps that a search with the learned potential OrbMol-v2 found likeliest. Saddles have transition-state theory's rates, and bonds that break without one a ceiling, from rejoining at every collision. The rates are for 10 Pa of the vapour in 100 Pa of N2, and are forward ones alone, so less is lost where the products rejoin. Surfaces, chains and routes of several steps aren't counted, and can be far faster. Against 5 measured rates of silanes' and aluminium alkyls' eliminations at high pressure, the rates were off by a mean factor of 18.1 in ωB97M-V, 19.8 in PBE0-D3(BJ) and 86.0 in r²SCAN-D4. As free-energy barriers, in ωB97M-V, 8 differences between them of over 0.2 eV (0.68 on average) were 29% off, and 100% had the right sign. So ωB97M-V missed our pass mark (tenfold, with differences under 50% off and 85% right in sign). No transition metal's rate was checked, nor the slowing at low pressure. These rates aren't in the simulation.", "Ti(CH3CH(CH3)O)4": {"fastest_at_400_°C": "Ti(CH3CH(CH3)O)4 → TiH(CH3CH(CH3)O)3 + CH3C(CH3)O", "log10 of the calculated channels' forward rate per second at 200, 300 and 400 °C": {"ωB97M-V": [-7.2, -3.5, -0.9], "PBE0-D3(BJ)": [-8.4, -4.5, -1.8], "r²SCAN-D4": [-7.6, -3.8, -1.2], "ωB97M(2)": [-7.8, -4.0, -1.3]}}, "Al(N(CH3)2)3": {"fastest_at_400_°C": "Al(N(CH3)2)3 → AlH(N(CH3)2)2 + CH3NCH2", "doubts": ["These are the rates of the route through single Al(N(CH3)2)3 alone, and neither the vapour's rate nor a ceiling on it: at 300 °C it's mostly oligomers, which may decompose far faster by themselves.", "Some of these results are doubtful; see the notes after them."], "log10 of the calculated channels' forward rate per second at 200, 300 and 400 °C": {"ωB97M-V": [-10.5, -5.0, -1.2], "PBE0-D3(BJ)": [-9.6, -4.3, -0.5], "r²SCAN-D4": [-8.3, -3.2, 0.4], "ωB97M(2)": [-10.5, -5.0, -1.2], "CCSD(T)": [-10.8, -5.3, -1.4]}, "notes_on_the_results": {"doubts": ["The splitting of Al2(N(CH3)2)6 isn't counted as decomposition. In ωB97M-V, under 0.1% of the formula units in 10 Pa are single Al(N(CH3)2)3 at 100 °C, and 16.8% at 400 °C. The total lacks their reactions with each other, and the oligomers' own channels."]}}, "H2": {"fastest_at_400_°C": "H2 → 2 H", "log10 of a ceiling on the calculated channels' forward rate per second at 200, 300 and 400 °C": {"ωB97M-V": [-39.8, -31.6, -25.8], "PBE0-D3(BJ)": [-38.0, -30.1, -24.5], "r²SCAN-D4": [-39.4, -31.3, -25.6], "ωB97M(2)": [-39.8, -31.6, -25.8], "CCSD(T)": [-40.2, -31.9, -26.1]}}}}, "simulated_growth": {"about": "Simulated every 25 °C. Growth is the metal's atoms a nm² in the last cycle, and counts from 0.15. It's unlimited, as in chemical vapour deposition, if it's over 30 or if a dose of the precursor by itself still deposits over a quarter as much after 200 to 1,900 s of it, on the shared steps, which lack any traps or routes that this cycle's add. That deposit may then still be changing, by tenfold or more. What one reactant deposits otherwise is named at about that share, and etching is a net loss of the metal. Such rates assume an endless supply of gas. Self-limited growth needn't be saturated, since the cycle may clear the residues that stop a reactant by itself. A window is where growth is self-limited, the metal's share of the deposit is within 9 at.% of the film's, the precursor doesn't go on depositing with its residues, and no foreign solid is named. One is named only if it's favoured at the end of every dose (in unlimited growth, of the precursor's), among the elements and the incomplete set of compounds, nearly all binary, that were calculated. The face also has to hold over one atom a nm² of each of its foreign elements, even if only in whole ligands, so a solid may be favoured within a window too. Of several, the one that gains most for each of its atoms is named, though another may be more stable. Where the cycles swing, and no solid passes that test in all of them, one that passes it in over half of them is named. All four functionals put every checked deposition from a halide, a carbonyl or RuO4 too far uphill, by about half of its enthalpy's mean size, so a lack of growth, or etching, may be false even where they agree.", "doubt": "The precursor's carbon has no sink in the model's main runs, so any that stays shuts the face, and limits the growth by assumption. A lack of deposition by the precursor alone, or a window's upper end, is therefore no sign that it's stable. In the other limit, if its carbon can also become graphite with no barrier, which may be too easy, the precursor alone still stops up to 650 °C in rev-vdW-DF2. Other residues, or fragments that don't reach bare C, can still shut the face, so that is no sign of stability either. Near or below the simulated amounts of C*, N* and O*, DFT's layers rebuild the face or react, so their saturation is unsure, and a real face may go on reacting.", "rev-vdW-DF2": {"outcomes": {"50 to 400 °C": "no growth of TiAl, with solid TiC favoured", "425 °C": "no growth of TiAl, with solid C favoured", "450 to 600 °C": "no growth of TiAl, with solid TiC favoured", "625 °C": "self-limited growth, with solid TiC favoured", "650 °C": "self-limited growth, off the film's composition, with solid TiC favoured; a dose converts or removes nearly all of the main solid within reach, so the amounts may depend on that assumed depth"}, "°C": [100, 150, 200, 250, 300, 350, 400], "Ti in a cycle": [0, 0.0099, 0, 0, 0, 0, 0], "Al in a cycle": [0, 0, -0.0098, -0.035, 0, 0.013, 0.037], "Ti from the precursor alone, with no sink for its carbon": [0, 0.0071, 0, 0, 0, 0, 0], "Ti from the precursor alone, if its residues can form solids, and its carbon graphite, with no barrier": [0, 0.0051, 0, 0, 0, 0.0057, 0.0055], "still_changing_in_the_last_cycle": "250 to 275, 325, 400 to 500 and 550 to 600 °C", "where_the_film_loses_almost_only_Al,_which_can't_last": "200 to 225 °C", "where_the_layer_swings_from_cycle_to_cycle_so_that_the_last_ones'_mean_is_given": "625 to 650 °C", "C left in broken ligands by its first dose": [0.11, 0.27, 0.68, 1.5, 2.6, 3.7, 4.6], "at_400_°C_where_the_cycles_give_no_growth": {"left_on_each_nm2": {"O*": 12, "Al*": 6.2, "C*": 4.6, "N*": 1.1}, "most_limiting_step": "The face is still slowly filling with O, of which the doses remove less than they bring."}}, "r²SCAN+rVV10": {"outcomes": {"50 to 450 °C": "no growth of TiAl, with solid TiC favoured", "475 to 500 °C": "no growth of TiAl, with solid Al2O3 favoured", "525 to 650 °C": "no growth of TiAl, with solid TiC favoured"}, "°C": [100, 150, 200, 250, 300, 350, 400], "Ti in a cycle": [0, 0, 0.0098, 0, 0, 0, 0], "Al in a cycle": [0, 0, 0, 0.0053, 0, 0], "Ti from the precursor alone, with no sink for its carbon": [0, 0, 0, 0.0078, 0, 0, 0], "Ti from the precursor alone, if its residues can form solids, and its carbon graphite, with no barrier": [0, 0, 0, 0.02, 0, 0.0071, 0.0075], "still_changing_in_the_last_cycle": "425 to 550 and 625 to 650 °C", "C left in broken ligands by its first dose": [0, 0.14, 0.34, 0.47, 1.2], "at_400_°C_where_the_cycles_give_no_growth": {"most_limiting_step": "None was confirmed. Making N(CH3)2* → CH3NCH2* + H* ten times faster both ways raises the growth a few cycles later from 1.1e-05 to 9.9e-05, the most of 4 tried that pile up no residue, but that gain fades. Over the last 20 of 200 more cycles the mean growth is 1.5e-06 with that haste, and 8.9e-06 without. No other step was followed so long."}}, "optB88-vdW": {"outcomes": {"50 to 575 °C": "no growth of TiAl, with solid TiC favoured", "600 to 625 °C": "no growth of TiAl, with solid AlN favoured", "650 °C": "no growth of TiAl, with solid TiC favoured"}, "°C": [100, 150, 200, 250, 300, 350, 400], "Ti in a cycle": [0, 0.011, 0, 0, 0, 0, 0], "Al in a cycle": [0, 0, -0.0054, -0.025, 0, -0.013, 0.019], "Ti from the precursor alone, with no sink for its carbon": [0, 0.026, 0, 0, 0, 0, 0], "Ti from the precursor alone, if its residues can form solids, and its carbon graphite, with no barrier": [0, 0.014, 0.012, 0, 0.0052, 0.0088, 0.0093], "still_changing_in_the_last_cycle": "150, 250 to 275, 325, 425 to 525 and 575 to 625 °C", "where_the_film_loses_almost_only_Al,_which_can't_last": "200 to 225 and 350 °C", "C left in broken ligands by its first dose": [0.16, 0.27, 0.62, 1.1, 2.9, 3.7], "at_400_°C_where_the_cycles_give_no_growth": {"left_on_each_nm2": {"O*": 13, "C*": 3.7, "Al(N(CH3)2)2*": 0.81, "N*": 0.78}, "most_limiting_step": "None was found within a few cycles, but making Al(N(CH3)2)* + H* → Al* + HN(CH3)2* ten times faster both ways helps later. Over the last 20 of 200 more cycles the mean growth is 3.7e-05 with that haste, and 1.7e-05 without. No other step was followed so long."}}, "RPBE": {"outcomes": {"50 to 425 °C": "no growth of TiAl, with solid TiC favoured", "450 to 525 °C": "no growth of TiAl, with solid AlN favoured", "550 to 600 °C": "no growth of TiAl, with solid AlN favoured; the co-reactant by itself, from the clean face, goes on depositing its own metal", "625 to 650 °C": "the cycles deposit an excess of the co-reactant's metal, with solid AlN favoured; the co-reactant by itself, from the clean face, goes on depositing its own metal"}, "°C": [100, 150, 200, 250, 300, 350, 400], "Ti in a cycle": [0, 0, 0, -0.005, 0, 0, 0], "Al in a cycle": [0, 0, 0, -0.0058, -0.062, 0, 0.015], "Ti from the precursor alone, with no sink for its carbon": [0, 0, 0, 0, 0, 0, 0], "Ti from the precursor alone, if its residues can form solids, and its carbon graphite, with no barrier": [0, 0, 0, 0, 0, 0, 0], "still_changing_in_the_last_cycle": "225 to 300 and 475 to 525 °C", "where_the_layer_swings_from_cycle_to_cycle_so_that_the_last_ones'_mean_is_given": "325 °C", "C left in broken ligands by its first dose": [0, 0, 0, 0, 0, 0, 0], "at_400_°C_where_the_cycles_give_no_growth": {"most_limiting_step": "Ti(CH3CH(CH3)O)4* → Ti(CH3CH(CH3)O)3* + CH3CH(CH3)O*, in the dose and purge of Ti(CH3CH(CH3)O)4. Its barrier on the bare face is 0.67 eV. Made ten times faster both ways, it raises the growth a few cycles later from 8.9e-07 to 3.1e-06, the most of 34 tried that pile up no residue. Over the last 20 of 200 more cycles the mean growth is 3.4e-06 with that haste, and 3.6e-07 without."}}, "rev-vdW-DF2, if every adsorbate crowds every other": {"50 to 150 °C": "no growth of TiAl, with solid TiC favoured", "175 °C": "no growth of TiAl, with solid TiO favoured", "200 to 550 °C": "no growth of TiAl, with solid TiC favoured", "575 °C": "no growth of TiAl, with solid TiN favoured", "600 to 625 °C": "no growth of TiAl, with solid AlN favoured", "650 °C": "no growth of TiAl, with solid AlN favoured; the co-reactant by itself, from the clean face, goes on depositing its own metal"}}, "one_simulated_cycle": {"about": "The mean of the last 34 of the 100 cycles, which swing, of rev-vdW-DF2's simulation at 625 °C, on each nm². Only the largest amounts are given.", "doses": [{"dose": "Ti(CH3CH(CH3)O)4", "gases_given_off_less_taken_up": {"H2(g)": 0.9, "CH3CHCH2(g)": 0.47, "Ti(CH3CH(CH3)O)4(g)": -0.18, "CO(g)": 0.06, "CH3C(CH3)O(g)": 0.045, "N2(g)": 0.033}, "left_after_its_purge": {"N*": 14, "C*": 11, "O*": 1.1, "Al*": 0.73, "C2*": 0.13, "Ti*": 0.11}, "change_in_solids": {"TiAl(s)": 0.24, "TiAl2(s)": -0.083}}, {"dose": "Al(N(CH3)2)3", "gases_given_off_less_taken_up": {"Al(N(CH3)2)3(g)": -58, "AlH(N(CH3)2)2(g)": 58, "CH3NCH2(g)": 58, "H2(g)": 2.3, "CO(g)": 0.57, "HCN(g)": 0.42, "C2H2(g)": 0.32}, "left_after_its_purge": {"N*": 14, "C*": 11, "Al*": 0.79, "O*": 0.51, "Ti*": 0.092, "C2*": 0.081}, "change_in_solids": {"TiAl2(s)": 0.12, "TiAl(s)": -0.11}}, {"dose": "H2", "gases_given_off_less_taken_up": {"H2(g)": -0.47, "HCN(g)": 0.32, "C2H2(g)": 0.3, "N2(g)": 0.073, "CO(g)": 0.024, "CH3(g)": 0.0074}, "left_after_its_purge": {"N*": 14, "C*": 9.6, "Al*": 0.79, "O*": 0.49, "C2*": 0.37, "Ti*": 0.092}, "change_in_solids": {}}]}, "simulated_window_up_to_400_°C": {"rev-vdW-DF2": "none", "r²SCAN+rVV10": "none", "optB88-vdW": "none", "RPBE": "none", "agreement": "No functional has one.", "rev-vdW-DF2, if every adsorbate crowds every other": "none"}}